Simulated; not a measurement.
{"formula": "BaSr12Ca5", "space_group": "C2/m", "property": "Bader charges", "method": {"name": "r²SCAN, with Bader's analysis of the density", "program": "our DFT code", "known_error": "In our tests on over 100 crystals, our DFT code's and VASP's mean charges of an element differed by 0.01 e in the median, and by about 0.3 e at most, in perchlorates, where our DFT code's match a calculation with all the electrons."}, "notes": ["Sites are numbered by element in the order of the structure's list, and are given only where an element's atoms differ by 0.05 e or more.", "A Bader charge is not an oxidation state: in a salt it's usually smaller, and in an alloy it also counts how the atoms share the space.", "Our own script averages the atoms' charges, and gives any maximum of the density on a bond between two like atoms of a non-metal or metalloid to those atoms."], "caution": "Some of these results are doubtful; see the notes after them.", "values": {"mean_charges_e": null}, "structure": {"cell": {"a": 7.335, "b": 12.654, "c": 20.88, "beta": 97.01}, "sites": [["Ba", "2a", 0, 0, 0], ["Sr", "4i", 0.1141, 0, 0.3375], ["Sr", "4i", 0.2815, 0, 0.8334], ["Sr", "8j", 0.1143, 0.3334, 0.339], ["Sr", "8j", 0.2268, 0.1694, 0.1667], ["Ca", "2d", 0, 0.5, 0.5], ["Ca", "4g", 0, 0.3333, 0], ["Ca", "4h", 0, 0.1659, 0.5]], "relaxed_in": "r²SCAN", "starting_structure": "a calculated one from the Alexandria database"}, "ground_state": {"method": "r²SCAN", "program": "our DFT code", "energy_above_hull_meV_per_atom": 19, "magnetic_order": "ferromagnetic", "kind_of_order_is_decided_in_this_method": false}, "notes_on_the_results": {"notes": ["A run for this analysis departs from the ground state's: a moment differs by 2.90 μB. So one of the two isn't converged, or they are in different states. For that reason its figures, which follow, don't count as the crystal's values.", "Bader charges, in e, as each element's mean: Sr +0.26 and Ca −0.47.", "The density has maxima away from the nuclei, whose 1.27 electrons per formula unit belong to no atom.", "Some are so faint that a small change of the density could remove them. Ba has +0.49 e with them and about +0.37 without, so its charge is not settled.", "Where an element's atoms differ, their charges by site are: Sr1 +0.18, Sr2 +0.29, Sr3 +0.25 and Sr4 +0.30.", "The atoms' regions have mean volumes, in Å³, of: Ba 48.7, Sr 48.8 and Ca 60.0. They leave out 3% of the cell, where the density is under 0.001 electrons per bohr³ or belongs to no atom.", "The remaining notes are on the crystal's structure and ground state.", "The magnetic order is undecided, since a rougher run with opposed spins, which are slight within the atomic spheres, ended near or below parallel spins and wasn't followed up. DFT often gives a metal weak moments that the real one lacks, so this one's may not be real."]}, "run_times": {"this_property": ["Our DFT code, r²SCAN single point with Bader charges (18 atoms, 96 k-points, spin-polarised): 21 min on 16 vCPUs (Intel Xeon)."]}}